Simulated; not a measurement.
{"formula": "LuVO4", "space_group": "I4_1/a", "property": "quasiparticle band gap", "method": {"name": "G₀W₀ from r²SCAN with the DFT code's correction for the incomplete basis and the self-energy's off-diagonal terms, without phonons or spin–orbit coupling, but for the values that name the coupling", "program": "The DFT code, with the basis correction and the off-diagonal terms from", "known_error": "In our tests on 28 compounds of Ti, V or Cr, G₀W₀ from r²SCAN with the basis correction and the self-energy's diagonal alone missed 9 measured band gaps by 0.3 eV on average (by 6% in the median) and by 0.9 at worst, and was too wide in 7 and too narrow in 2. It lay from 0.27 eV below to 2.61 eV above the 19 measured optical gaps, which excitons can lower, and differed from them by 32% in the median. Spin–orbit coupling was included in 24 of those tests. This record also has the off-diagonal terms, which usually narrow the gaps of Lu's oxides. With them, we have no test against measurement on like compounds."}, "notes": ["For the gap with spin–orbit coupling, each band edge is moved as the coupling moves it in r²SCAN.", "r²SCAN puts lutetium's filled 4f level too high, so the change that the coupling makes there may be far too large.", "Excitons absorb light below this gap: by some tens of meV in a covalent semiconductor, by up to several tenths of an eV in an oxide, and by 1 to 4 eV where molecular ions or separate groups, such as NO₂⁻ or VO₄³⁻, hold them.", "Coordinates of k are in the reciprocal axes of the conventional cell.", "The remaining notes are on the crystal's structure and ground state.", "A real form can lie above another if it is made at high pressure or temperature. DFT can also misrank two forms, as r²SCAN puts rutile above anatase, and hcp Co above bcc."], "caution": "Some of these results are doubtful; see the notes after them.", "structure": {"origin_choice": 2, "cell": {"a": 4.97, "c": 10.992}, "sites": [["Lu", "4a", 0, 0.25, 0.125], ["V", "4b", 0, 0.25, 0.625], ["O", "16f", 0.1502, 0.006, 0.2938]], "relaxed_in": "r²SCAN", "starting_structure": "a calculated one from the Materials Project"}, "values": {"band_gap_eV": 4.28, "gap_type": "direct, or nearly so", "valence_top_at": "Γ", "conduction_bottom_at": "Γ", "least_direct_gap_eV": 4.28, "numerical_error_eV": 0.25, "quasiparticle_weight_at_valence_top": 0.74, "quasiparticle_weight_at_conduction_bottom": 0.74, "gap_between_the_same_states_in_r²SCAN_eV": 2.94, "gap_between_the_same_states_with_bare_exchange_eV": 15.7, "band_gap_with_spin_orbit_eV": 4.27, "least_direct_gap_with_spin_orbit_eV": 4.27}, "measured": ["Measured on LuVO4 (I41/amd): band gap 3.8 eV (single crystal).", "Measured on LuVO4 (I41/amd): band gap 3.87 eV (luminescence excitation spectra).", "Measured on LuVO4 (I41/amd): band gap 3.76 eV (optical absorption).", "Measured on LuVO4 (I41/amd): optical gap 3.76 eV (at an unstated temperature, by optical absorption, on a single crystal)."], "ground_state": {"method": "r²SCAN", "program": "dft", "energy_above_hull_meV_per_atom": 21, "band_gap_eV": 2.94, "magnetic_order": "none"}, "notes_on_the_results": {"notes": ["Other k-points, in another valley or along a flat band, lie so near an edge in energy that whether the gap is direct is too close to tell. Taken at face value, the valence band is 0.03 eV lower at a point near k = (0, 0, 0.5) than at Γ.", "On 32 k-points, with the screening and the empty bands cut off at 100 eV, G₀W₀'s gap is an unconverged 4.61 eV between the two states that form the edges with the basis correction, but before the bands mix. Extrapolating the mesh, from 16 and 32 points, changes that by 0.00 eV. The DFT code's own correction for the incomplete basis, taken from two further runs on that finer mesh, one without it and one with it and with the program's own choice of bands and screening cutoff, changes it by −0.30 eV. The self-energy's off-diagonal terms, which let the bands mix, are from one more run on that mesh, and change the gap by −0.03 eV. The numerical error is about ±0.25 eV, mostly from the basis. The basis's share of that error isn't measured for this crystal, but is taken as 40% of the correction, and at least 0.25 eV. That of the mixing isn't estimated, and is left out.", "Where r²SCAN mixes Lu's filled 4f levels into the valence top, the off-diagonal terms can undo part of that and raise the top, though no second code has checked by how much.", "The weights Z, the gaps between the same states and any remark on the bands' order are for the states before they mix.", "The compact d and f levels of Lu and V converge very slowly with the basis in GW, so where they form a band edge, the gap rests on the DFT code's correction for that basis, and may be off by a few tenths of an eV. Its accuracy isn't established for Lu and V, where the error may be larger.", "Spin–orbit coupling changes r²SCAN's gap by under 0.02 eV.", "The quasiparticle equation is linearised, but for the off-diagonal terms' effect, which is the difference between its roots with and without them. The weights Z are from the runs without the basis correction.", "The DFT code gives the quasiparticle levels and their correction for the basis, and our own scripts extrapolate them in k-points and interpolate them onto a denser mesh of k-points.", "The remaining notes are on the crystal's structure and ground state.", "The crystal lies 21 meV per atom above another structure of this formula, a measured one (COD 9013518) in space group I4_1/amd."]}, "run_times": {"this_property": ["G₀W₀@r²SCAN quasiparticle energies with their ground state, 2 runs (12 atoms, 370 bands, 100 eV screening cutoff): 15 s (16 k-points) and 30 s (32 k-points) on 4 vCPUs (AMD EPYC).", "r²SCAN single point with band energies (12 atoms, 75 k-points, bands at 5 k-points): 6 s on 4 vCPUs (AMD EPYC).", "G₀W₀@r²SCAN quasiparticle energies without the basis correction, with their ground state (12 atoms, 32 k-points, 370 bands, 100 eV screening cutoff): 6.8 min on 4 vCPUs (Intel Xeon).", "G₀W₀@r²SCAN quasiparticle energies with the basis correction, with their ground state (12 atoms, 32 k-points, 296 bands, 101 eV screening cutoff): 12 min on 4 vCPUs (Intel Xeon).", "G₀W₀@r²SCAN quasiparticle energies with the basis correction and off-diagonal terms, with their ground state (12 atoms, 32 k-points, 296 bands, 101 eV screening cutoff): 97 s on 4 vCPUs (Intel Xeon).", "r²SCAN+SOC single point with band energies (12 atoms, 75 k-points, with a search for the band edges over many further k-points): 17 s on 16 vCPUs (AMD EPYC).", "Together these used 88 vCPU-minutes."]}}